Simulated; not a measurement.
{"formula": "CuP2", "space_group": "P2_1/c", "property": "relaxed structure and ground state", "method": {"name": "r²SCAN+rVV10", "program": "dft", "in_general": "The crystal is relaxed with density functional theory in a plane-wave PAW code, using r²SCAN+rVV10, with spin. That is r²SCAN, a meta-GGA functional, with the nonlocal rVV10 term for dispersion forces. DFT starts from a learned potential's guess (PET-MAD or PET-OMat) where that lies near the starting structure, and from the starting structure too where the guess goes far. A few collinear magnetic orders are tried wherever a moment survives, and the relaxation keeps the starting symmetry unless such an order lowers it. All this is at 0 K, for perfectly ordered crystals, without zero-point energy, spin–orbit coupling or a Hubbard U."}, "structure": {"cell": {"a": 5.754, "b": 4.776, "c": 7.48, "beta": 112.61}, "sites": [["Cu", "4e", 0.1449, 0.0394, 0.419], ["P", "4e", 0.2442, 0.7205, 0.6989], ["P", "4e", 0.4067, 0.1171, 0.0803]], "relaxed_in": "r²SCAN+rVV10", "starting_structure": "a measured one from the Crystallography Open Database", "before_relaxation": {"space_group": "P2_1/c", "cell": {"a": 5.802, "b": 4.807, "c": 7.525, "beta": 112.68}, "sites": [["Cu", "4e", 0.1435, 0.0395, 0.4158], ["P", "4e", 0.2493, 0.7212, 0.6989], ["P", "4e", 0.4066, 0.1147, 0.0805]]}}, "values": {"volume_Å3_per_atom": 15.81, "density_g_per_cm3": 4.39, "formation_energy_eV_per_atom": -0.168, "cohesive_energy_eV_per_atom": 3.91, "band_gap_eV": 0.97, "least_direct_gap_eV": 1.0, "magnetic_order": "none"}, "measured": ["Measured at an unlisted temperature: a = 5.802 Å, b = 4.807 Å, c = 7.525 Å and β = 112.68° (Acta Chemica Scandinavica 19, 229, 1965; COD 1541349). The relaxed volume is 2.0% smaller. In the measured cell, the relaxed fractional coordinates put every atom within 0.03 Å of its measured place."], "notes_on_the_results": {"notes": ["Relaxed CuP₂: space group P2_1/c, 12 atoms in the primitive cell, 15.81 Å³ per atom, 4.39 g/cm³", "Neighbours: Cu has 4 P at 2.24 to 2.47 Å and 1 Cu at 2.44 Å [CuP₄, with angles of 96 to 119°; 1 more P at 3.27 Å]. P1 has 2 P at 2.19 and 2.21 Å and 3 Cu (1 at 2.30, 1 at 2.36 and 1 at 2.47 Å). P2 has 3 P (1 at 2.19, 1 at 2.20 and 1 at 2.21 Å) and 1 Cu at 2.24 Å.", "Formation energy: −0.168 eV per atom, from fcc Cu (space group Fm-3m) and black P (space group Cmce; measured enthalpies start from red P or else from white P, which lies higher).", "Magnetism: no moments survive from a start with parallel spins.", "Band gap (r²SCAN+rVV10): 0.97 eV, indirect, from a point near k = (0.03, 0.34, −0.01) to a point near k = (0.04, 0, −0.19). The least direct gap is 1.00 eV, at a point near k = (0.01, 0, 0.18). Here k is in the reciprocal axes of the conventional cell."]}, "run_times": {"this_calculation": ["r²SCAN+rVV10 single point (12 atoms, 48 k-points, spin-polarised): 8 s on 4 vCPUs (AMD EPYC).", "r²SCAN+rVV10 single point (12 atoms, 216 k-points): 5 s on 16 vCPUs (AMD EPYC).", "r²SCAN+rVV10 relaxation (12 atoms, 48 k-points, 5 steps): 6 s on 16 vCPUs (AMD EPYC).", "r²SCAN+rVV10 single point with band energies, 3 runs (12 atoms, 48 k-points): from 5 s (bands at 122 k-points) to 5 s (bands at 55 k-points) on 16 vCPUs (AMD EPYC), summing to 15 s.", "r²SCAN+rVV10 single point with band energies (12 atoms, 48 k-points, bands at 11 k-points): 7 s on 4 vCPUs (AMD EPYC).", "Together these used 7.9 vCPU-minutes."]}}